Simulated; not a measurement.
{"formula": "Y3Ag2", "space_group": "Pbam", "property": "electric field gradients and quadrupole couplings", "method": {"name": "r²SCAN", "program": "dft", "known_error": "These runs use the DFT code's usual PAW data, as the ground state did."}, "notes": ["The gradients are for atoms at rest. Vzz is the tensor's principal value of largest size. A site's number counts its element's sites in the structure's order.", "The gradients are those of the magnetic state, whose order, uneven filling of the orbitals or slight distortion can give a site a gradient or an asymmetry that the structure's symmetry forbids. Where it makes a site's atoms differ, the largest is given."], "caution": "Some of these results are doubtful; see the notes after them.", "values": {"sites": {"Y1": {"Vzz_1e21_V_per_m2": -4.43, "asymmetry": 0.04}, "Y2": {"Vzz_1e21_V_per_m2": 3.76, "asymmetry": 0.42}, "Ag": {"Vzz_1e21_V_per_m2": -12.9, "asymmetry": 0.08, "Vzz_axis": "at 33° to its shortest bond (to Ag)"}}}, "structure": {"cell": {"a": 7.679, "b": 8.799, "c": 3.898}, "sites": [["Y", "2a", 0, 0, 0], ["Y", "4h", 0.1581, 0.3268, 0.5], ["Ag", "4g", 0.1319, 0.6224, 0]], "relaxed_in": "r²SCAN", "starting_structure": "a calculated one from the Alexandria database"}, "ground_state": {"method": "r²SCAN", "program": "dft", "energy_above_hull_meV_per_atom": 32, "magnetic_order": "antiferromagnetic", "kind_of_order_is_decided_in_this_method": false}, "notes_on_the_results": {"notes": ["Among the atoms of Ag, Vzz lies along 2 different directions.", "At Y1 and Y2, a coarser mesh of k-points may change the gradient by up to a quarter, or by 0.04 × 10²¹ V/m² where it is small.", "The remaining notes are on the crystal's structure and ground state.", "The crystal's relaxation began in space group P4/mbm with 10 atoms in the primitive cell, and didn't keep that symmetry.", "Another structure of this formula, one from Alexandria in space group P4/mmm, lies 14 meV per atom below the crystal.", "The magnetic order is undecided, since the runs disagree on how the lowest states rank. DFT often gives a metal weak moments that the real one lacks, so this one's may not be real.", "Against the structure on which the magnetic orders were first compared, the lowest one's relaxation strains the crystal by up to 7.2% and shifts atoms by up to 0.09 Å."]}, "run_times": {"this_property": ["r²SCAN single point with electric field gradients (10 atoms, 1,584 k-points, spin-polarised): 6.0 min on 16 vCPUs (Intel Xeon).", "r²SCAN single point with electric field gradients on a coarser k-mesh as a check (10 atoms, 720 k-points, spin-polarised): 5.0 min on 16 vCPUs (Intel Xeon).", "Together these used 2.9 vCPU-hours."]}}